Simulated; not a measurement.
{"material": "amorphous Si₈₈Na₁₂ oxide", "family": "silicate glasses and oxynitrides", "design": {"base": "Si", "second": "Na", "second_percent": 12, "third": null, "third_percent": 0, "fourth": null, "fourth_percent": 0, "nitrogen": 0}, "nominal_atomic_percent": {"Na": 4.26, "O": 64.54, "Si": 31.21}, "method": "The learned potential PET-MAD-S 1.6 cooled 6 melts of about 100 atoms (starting temperature 4200 to 4500 K) at 92 to 98 K/ps, with its pressure corrected to DFT's, to 45% of their starting temperature, and then to 300 K in a few ps. r²SCAN+rVV10 then relaxed each glass's atoms and volume at 0 K. Springs kept the hot anions from pairing. So fast a quench leaves more disorder than a real glass has, and the composition may really crystallise or unmix. VASP then calculated the cells in r²SCAN+rVV10 at one k-point, without spin. A cell counts as relaxed if no force is over 0.15 eV/Å. A learned potential proposes how the ions follow a strain or a field, and directions in which it slides are pinned. That can leave one cell's modulus a fifth too high. The moduli are Voigt's averages, an upper bound. Neighbours are counted within 1.32 times the cation's usual distance to its three nearest anions, and their means are over the cations. The mean bond length averages each kind of bond's median. The formation energy is from the elements' crystals and molecules, whose runs had their own cutoff and k-meshes, with no correction. The electrons' responses are plain r²SCAN's. The spectrum is of independent electrons on a finer mesh, with the empty bands raised by HSE06's shift. Tauc's line is fitted where α is 30,000 to 200,000 per cm, and no gap is given where it ends well below the cells' lowest transitions. The index is at 633 nm, from ε∞ in a finite field, with that spectrum's dispersion.", "check_against_measurements": {"summary": "Against measurements on dense films and bulk glasses of oxides and oxynitrides, this method's mean error, and its root-mean-square error in a change, were: density 1% low and 5% (45 cases); Young's modulus 18% low and 21% (29 cases); index 1% high and 3% (34 cases); dielectric constant κ 3% low and 37% (76 cases); Tauc gap 13% low and 23% (31 cases, and 1 with no value). Over amorphous materials of all sorts, they were 1% high and 2% for 50 bond lengths, and 1% high and 13% for 53 coordination numbers. No formation energy or thermal conductivity was compared.", "properties": {"density": {"bar": "met", "least_change_taken_as_resolved": "12%"}, "Young's modulus": {"bar": "missed, with an error in a change of 21% (23% among films), against a bar of 11% and 64% for predicting no change", "least_change_taken_as_resolved": "26%"}, "refractive index": {"bar": "missed, with an error in a change of 4.1% among films, against a bar of 3.5% and 19% for predicting no change", "least_change_taken_as_resolved": "7%"}, "dielectric constant κ": {"bar": "missed, with an error in a change of 37% (45% among films), against a bar of 15% and 90% for predicting no change", "least_change_taken_as_resolved": "45%"}, "Tauc gap": {"bar": "missed, with an error in a change of 23%, against a bar of 9% and 39% for predicting no change", "least_change_taken_as_resolved": "26%"}, "mean bond length": {"bar": "missed, with an error in a change of 2.7% among films, against a bar of 2% and 22% for predicting no change", "least_change_taken_as_resolved": "4%"}, "mean coordination number": {"bar": "missed, with an error in a change of 13% (15% among films), against a bar of 10% and 69% for predicting no change", "least_change_taken_as_resolved": "17%"}}}, "density_g_per_cm3": {"mean": 2.283, "standard_error": 0.044, "cells": 6}, "youngs_modulus_gpa": {"mean": 66.791, "standard_error": 4.735, "cells": 6}, "refractive_index": {"mean": 1.468, "standard_error": 0.011, "cells": 4}, "static_dielectric_constant": {"mean": 4.508, "standard_error": 0.188, "cells": 4}, "tauc_gap_ev": {"mean": 7.159, "standard_error": 0.031, "cells": 4}, "mean_coordination": {"mean": 4.184, "standard_error": 0.056, "cells": 6}, "mean_bond_length_angstrom": {"mean": 1.763, "standard_error": 0.017, "cells": 6}, "formation_energy_ev_per_atom": {"mean": -2.914, "standard_error": 0.004, "cells": 6}, "reuss_lower_bound_on_youngs_modulus_gpa": 54.17, "neighbours": {"Na": {"O": {"number": 5.269, "median_distance_angstrom": 2.524}}, "O": {"Na": {"number": 0.356, "median_distance_angstrom": 2.524}, "Si": {"number": 1.948, "median_distance_angstrom": 1.624}}, "Si": {"O": {"number": 4.032, "median_distance_angstrom": 1.624}}}, "spectrum": {"note": "Near and below the gap it includes the defect states that so fast a quench leaves.", "photon_energy_ev": [6.2, 6.7, 7.2, 7.7, 8.2, 8.7, 9.2, 9.7, 10.2], "epsilon_2": [0.016, 0.034, 0.049, 0.088, 0.165, 0.286, 0.472, 0.752, 0.974]}, "notes_on_the_results": {"remarks": ["HSE06's highest filled and lowest empty levels at Γ, which may be a defect's, lie 5.17, 5.80, 5.72, 5.02 eV apart in the cells. It puts the six levels on each side of the gap 1.04 eV further apart, on average, than r²SCAN does.", "Tauc's line is fitted to the cells' mean r²SCAN spectrum of independent electrons, raised by that much, where α is 30,000 to 200,000 cm⁻¹. α first reaches 10,000 cm⁻¹ at 7.15 eV and 100,000 cm⁻¹ at 9.00 eV.", "The cells' own indices are 1.463, 1.502, 1.454, 1.455, and those cells' mean density is 2.265 g/cm³."]}, "run_times": ["melt and quench on the learned potential PET-MAD-S 1.6 (with VASP's single points, to correct its pressure), 5 runs (99 atoms): 3,536 to 7,192 s each on 4 vCPUs (AMD EPYC, Intel Xeon).", "r²SCAN+rVV10 relaxation in VASP, 6 runs (99 to 102 atoms): 527 to 3,554 s each on 16 vCPUs (AMD EPYC).", "r²SCAN response to a field in VASP, 4 runs (99 atoms): 1,320 to 2,521 s each on 16 vCPUs (AMD EPYC).", "r²SCAN response to a field in VASP (again, by damped steps, as the Born charges had missed their sum rule), 3 runs (99 atoms): 953 to 2,327 s each on 16 vCPUs (AMD EPYC, Intel Xeon).", "r²SCAN+rVV10 force constants in VASP, 4 runs (99 atoms): 998 to 1,374 s each on 16 vCPUs (AMD EPYC, Intel Xeon).", "r²SCAN+rVV10 elastic constants in VASP, 6 runs (99 to 102 atoms): 1,428 to 3,071 s each on 16 vCPUs (AMD EPYC, Intel Xeon).", "HSE06 levels in VASP, 4 runs (99 atoms): 138 to 206 s each on 16 vCPUs (AMD EPYC, Intel Xeon).", "r²SCAN optical spectrum in VASP, 4 runs (99 atoms): 458 to 613 s each on 16 vCPUs (AMD EPYC, Intel Xeon).", "melt and quench on the learned potential PET-MAD-S 1.6 (102 atoms): 4,654 s on 4 vCPUs (AMD EPYC)."]}